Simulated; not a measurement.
{"formula": "BaVS3", "space_group": "Cc", "property": "magnetic ordering temperature, exchange couplings and magnons", "method": {"name": "r²SCAN fit to collinear orders' energies, with a classical Monte Carlo", "program": "The DFT code and UppASD 6.0.2", "known_error": "On insulators in our tests, it came within a quarter of the measured ordering temperature for 8 of 17, and was mostly too high."}, "notes": ["These values belong to the calculated collinear order, which may well not be the real one, and another order would have others.", "The couplings are from the energies of collinear orders, with the relaxed crystal held. 23 runs were made, in cells of up to 40 atoms. The k-meshes have 24 to 48 points.", "The Curie–Weiss temperature is much rougher than an ordering temperature, and can have the wrong sign where couplings compete.", "A coupling's neighbours are the number of such pairs that an atom of its first site has, on average.", "With the same couplings, quantum spins S would have mean-field and Curie–Weiss temperatures (S + 1)/S times as large as these classical ones.", "The remaining notes are on the crystal's structure and ground state.", "r²SCAN can choose the wrong magnetic order, or give one to a crystal that really has none."], "caution": "Some of these results are doubtful; see the notes after them.", "values": {"curie_temperature_K": null, "mean_field_temperature_K": 142, "curie_weiss_temperature_K": 141, "model_keeps_the_order": null, "magnon_bandwidth_meV": null, "mean_spins_with_what_they_induce_μB": {"V": 1.0}, "chief_couplings": [{"pair": "V–V", "distance_Å": 3.13, "neighbours": 2, "J_meV": 16.6}, {"pair": "V–V", "distance_Å": 5.92, "neighbours": 2, "J_meV": 1.3}, {"pair": "V–V", "distance_Å": 6.84, "neighbours": 2, "J_meV": 0.38}, {"pair": "V–V", "distance_Å": 6.88, "neighbours": 1, "J_meV": -0.6}, {"pair": "V–V", "distance_Å": 6.93, "neighbours": 2, "J_meV": 0.28}]}, "structure": {"cell": {"a": 6.882, "b": 11.819, "c": 5.922, "beta": 99.84}, "sites": [["Ba", "4a", 0, 0.1703, 0], ["V", "4a", 0.0161, 0.457, 0.6855], ["S", "4a", 0.017, 0.2975, 0.5146], ["S", "4a", 0.2461, 0.4381, 0.0302], ["S", "4a", 0.2834, 0.0593, 0.4337]], "relaxed_in": "r²SCAN", "starting_structure": "a calculated one from the Materials Project"}, "ground_state": {"method": "r²SCAN", "program": "dft", "energy_above_hull_meV_per_atom": 6, "magnetic_order": "ferromagnetic"}, "notes_on_the_results": {"notes": ["They are fitted to E = −Σ J e·e over pairs of unit vectors, so a positive J favours parallel spins. There are 16 couplings, out to 7.1 Å, which take in those of longer bonds. Of the couplings, 7 are too small to tell from none, and taken as none. The fit misses the energies by 0.19 meV per spin, where those energies span 34 meV per spin. With only 7 of the couplings it misses by 0.50, so the others may be standing in for something else, and the results are rough.", "All of one atom's couplings add up to: V +36.6 meV.", "Cooled in UppASD, the model ends in a spiral with a period of about 21 Å, 0.09 meV per spin below this order. That gain is 0.5% of the cooled state's energy. In that state the V–V pairs at 6.84 Å that are parallel in this order have a mean cosine of +0.52, and the V–V pairs at 6.88 Å that are parallel in this order have a mean cosine of −0.43. The gain is under twice what the fit misses its own energies by, so it doesn't show which state is really lower.", "In a classical Monte Carlo (UppASD) the cooled state orders at 28 K, against 142 K in mean field. Since that state isn't the collinear order that was calculated, only the mean-field figure, which is nearly the same for both, is given as a value.", "The remaining notes are on the crystal's structure and ground state.", "The crystal's relaxation began in space group C222_1 with 10 atoms in the primitive cell, and didn't keep that symmetry.", "Without a U, the gap in r²SCAN of a compound with moments on an open d shell can be several times too narrow."]}, "run_times": {"this_property": ["r²SCAN single point, 23 runs (spin-polarised): from 16 s (20 atoms, 48 k-points) to 69 s (40 atoms, 36 k-points) on 16 vCPUs, summing to 13 min.", "UppASD, classical Heisenberg Monte Carlo temperature scan with the model's ground state (4 spins and 18 couplings per cell, supercells of some thousands of spins): 32 s on 16 vCPUs (AMD EPYC).", "Together these used 3.6 vCPU-hours."]}}